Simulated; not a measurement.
{"formula": "ZnPtTeO6", "space_group": "P4_2nm", "property": "spin–orbit splittings at the band edges", "method": {"name": "r²SCAN with spin–orbit coupling", "program": "dft", "known_error": "In our tests on 11 semiconductors with no atom heavier than tellurium, r²SCAN's split-off energies were typically 5% under the measured ones (in Carrier and Wei, arXiv:cond-mat/0403409), while its gaps are usually too narrow, and its spin splittings have had only one test against measurement (Sakano et al., arXiv:1205.3005)."}, "notes": ["The bands, and so the gap, were made self-consistent with spin–orbit coupling, with no atom moved.", "Coordinates of k are in the reciprocal axes of the conventional cell.", "The remaining notes are on the crystal's structure and ground state.", "The gap of an oxide of Zn, Cd, In or tetravalent Sn in r²SCAN is often half the real one."], "caution": "Some of these results are doubtful; see the notes after them.", "values": {"r²SCAN_gap_without_the_coupling_eV": 0.97, "r²SCAN_gap_with_the_coupling_eV": 1.01, "valence_top_at": "near k = (0.38, 0.38, 0.5)", "conduction_bottom_at": "A", "valence_spin_splitting_meV": 100, "conduction_spin_splitting_meV": 0, "conduction_spin_splitting_coefficient_α_eV_Å": 0.09}, "structure": {"cell": {"a": 4.613, "c": 9.292}, "sites": [["Zn", "2a", 0, 0, 0], ["Pt", "2a", 0, 0, 0.3327], ["Te", "2a", 0, 0, 0.6683], ["O", "4c", 0.1882, 0.1882, 0.5041], ["O", "4c", 0.1928, 0.1928, 0.8275], ["O", "4c", 0.2003, 0.2003, 0.1671]], "relaxed_in": "r²SCAN", "starting_structure": "a guess, made by putting other elements into another crystal's structure, and relaxing or resizing it with learned potentials"}, "ground_state": {"method": "r²SCAN", "program": "dft", "energy_above_hull_meV_per_atom": 0, "magnetic_order": "none"}, "notes_on_the_results": {"notes": ["r²SCAN's gap with the coupling, 1.01 eV, is well under HSE06's with spin–orbit coupling, 2.25, which can make the spin splittings many times too large.", "Without the coupling, neither edge is a threefold level that lies clear of the other bands, so no split-off energy is given.", "Spins at the valence edge: the band's two branches lie 101 meV apart. The edge is a valley away from the k-points at which time reversal makes them meet, so it has no linear coefficient. Of such points the band comes nearest to the edge at A, 42 meV lower, near which its branches part by 2αk, with α of 0.27 eV Å across [0 0 1] and next to nothing along it.", "Spins at the conduction edge: the band's two branches lie within 1 meV of each other. Near A they part by 2αk, with a linear coefficient α of 0.09 eV Å across [0 0 1] and next to nothing along it. The spins circle round the point at right angles to k, in Rashba's pattern. Their component along any one axis makes up at most 50% of their squared length, with each direction of k weighted by its splitting squared. Rashba's pattern makes up 100% of the spins' squared length, with the same weights.", "The remaining notes are on the crystal's structure and ground state.", "Learned potentials relaxed some other structures of this formula and put them higher, and DFT didn't calculate them, so one may still be lower."]}, "run_times": {"this_property": ["r²SCAN+SOC single point with band energies (18 atoms, 75 k-points, with a search for the band edges over many further k-points): 36 s on 16 vCPUs (AMD EPYC)."]}}